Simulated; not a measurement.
{"formula": "UAu2Al2", "space_group": "P4/nmm", "property": "phonon-limited electrical resistivity", "method": {"name": "An attempt at harmonic phonons and their coupling to each spin's electrons by linear response in PBEsol, without spin–orbit coupling, and then at the Boltzmann equation with the spins held as they came out, whose result our own script scales to the converged plasma energies", "program": "dft"}, "notes": ["Magnons and disorder of the spins are left out. They add to the resistivity and mix the two spins' currents, the more so the nearer the ordering temperature is, which isn't calculated here. PBEsol treats the f electrons of U as ordinary band electrons, which is wrong where they are nearly localised. Spin–orbit coupling, which mixes the spins, is left out too, and may matter with U and Au.", "These numbers are for spins that are held in order, which can itself make directions differ. If the real crystal orders only below 300 K, or not at all, then at 300 K its current isn't polarised, and any disordered moments may scatter more than the phonons do.", "It's in PBEsol since we don't run r²SCAN's linear response on magnets.", "The remaining notes are on the crystal's structure and ground state.", "A partly filled 5f shell has several states in r²SCAN, and a calculation can end in one that is up to 0.1 eV per atom above the lowest, with another gap and another ranking of the magnetic orders. In our tests, r²SCAN's volumes for metals with moments on uranium ran from 4% too small to 7% too large.", "DFT can miss strong correlation in the 5f bands of uranium, so the real states at the Fermi level may be quite different.", "r²SCAN can give a metal moments that are too large, or that the real one lacks, and can choose the wrong order."], "caution": "Some of these results are doubtful; see the notes after them.", "structure": {"origin_choice": 2, "cell": {"a": 4.342, "c": 10.564}, "sites": [["U", "2c", 0.25, 0.25, 0.2478], ["Au", "2a", 0.75, 0.25, 0], ["Au", "2c", 0.25, 0.25, 0.6316], ["Al", "2b", 0.75, 0.25, 0.5], ["Al", "2c", 0.25, 0.25, 0.8672]], "relaxed_in": "r²SCAN", "starting_structure": "a calculated one from the Materials Project"}, "values": {"resistivity_300K_microohm_cm": null}, "ground_state": {"method": "r²SCAN", "program": "dft", "energy_above_hull_meV_per_atom": 0, "magnetic_order": "antiferromagnetic"}, "notes_on_the_results": {"notes": ["No value is given. It is a semimetal or a poor metal, with a plasma energy of 1.13 eV and 2.12 states per eV per atom in PBEsol for both spins together, whose few or slow carriers depend too much on the functional and the mesh.", "The run's numbers follow all the same. They may be far off.", "The DFT code relaxed the crystal again in PBEsol, starting from the ground state's magnetic order, where its volume is 4.1% smaller. The moments within its atoms' spheres are 15% below the ground state's. Linear response gave its harmonic phonons and their coupling to each spin's electrons, on a mesh that stands for a supercell 12 Å wide.", "With the spins held as they came out, the Boltzmann equation gives a perfect crystal 480 μΩ cm from phonons at 300 K, as the inverse of its mean conductivity. It is 223 along a, 1026 along b and 1274 along c. The mean free path, weighted by the current, is 0.787 nm. That is so short that a real crystal's resistivity would begin to saturate.", "Carriers, in PBEsol: those of each spin have a plasma energy of 0.80 eV and 1.06 states per eV per atom, with λ = 0.61 and λ_tr = 0.57. λ_tr counts each collision by how much it turns the current.", "The two spins conduct alike along every direction, so the current isn't polarised.", "By Drude's formula, the resistivity is scaled from the plasma energies on the Fermi surface's mesh to the converged ones. On half as many points along each axis of that mesh, it differs by up to 17%. For a spin that carries much of the current, the density of states on the mesh for the Fermi surface is 5% below the converged one, so λ is probably about as much too low. The phonons' own mesh wasn't refined. At q = (0, 0, 0.5), q = (0, 0.25, 0), q = (0, 0.25, 0.5), q = (0.5, 0, 0.5), q = (0.5, 0.25, 0) and q = (0.5, 0.25, 0.5) in the reciprocal axes of the cell that is given, where a distortion would double the magnetic cell, the phonons are merely interpolated, so an instability there could be missed.", "The remaining notes are on the crystal's structure and ground state.", "The ground state's moments on uranium are the spins alone, without the orbital moments that spin–orbit coupling brings. The real moments on uranium, and their order, may be quite different, and in many such metals they vanish.", "In its magnetic order, a distortion strains the crystal by up to 0.5% and shifts atoms by up to 0.02 Å, which is averaged out in the structure that is given."], "on_the_method": {"known_error": "It leaves out magnons and disorder of the spins, and in our tests it gave 0.24 to 0.79 times the measured resistivities of seven magnets that are ordered at 300 K, and Fe's current a polarisation of 21%, against 77% measured in a film (arXiv:2412.20531), but no crystal in those tests has f electrons among its bands. Those runs had passed the checks that this one failed."}}, "run_times": {"this_property": ["PBEsol single point (20 atoms, 24 k-points, spin-polarised): 22 s on 4 vCPUs (AMD EPYC).", "PBEsol single point (20 atoms, 240 k-points, spin-polarised): 29 s on 16 vCPUs (AMD EPYC).", "PBEsol relaxation (20 atoms, 108 k-points, spin-polarised, 7 steps): 2.3 min on 16 vCPUs (AMD EPYC).", "PBEsol DFPT electron–phonon coupling with its ground state and Boltzmann resistivity (20 atoms, 108 k-points, 4-point q-mesh, 2,048-point fine k- and q-mesh, spin-polarised): 5.3 h on 60 vCPUs (Intel Xeon).", "Together these used 320 vCPU-hours."]}}